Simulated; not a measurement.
{"material": "amorphous SiO₂/largely crystalline HfO₂ with an oxide layer of 50% Ta and 50% Y, at 3.6×10¹⁴ cations/cm²", "family": "thinner and thicker dipole layers between amorphous silica and largely crystalline hafnia", "design": {"dopant": "Y", "codopant": "Ta", "share": 50, "cations": 4}, "added_cations_1e14_per_cm2": {"Ta": 1.81, "Y": 1.81}, "method": "Learned potentials made this structure. NEP89 quenched the two films, and PET-MAD relaxed them, and then, with every mass set to 25 u, melted the middle of the stack at 5000 K, held it at 3200 K for 4.5 ps, cooled it to 1400 K in 9 ps and then to 100 K, and relaxed it. r²SCAN at 500 eV (PAW, Γ point, dipole correction) then relaxed it for up to 12 steps, towards 0.12 eV/Å. Atoms tagged 0 stayed where the potentials put them, and those tagged 2 moved as one body. The undoped stacks' and crystalline oxides' values were calculated beforehand in the DFT code, with the same PAW files. A threshold shift is the vacuum step of a blank, which is the same stack with a layer of HfO₂, less this stack's. The blank's layer has as many cations as this one. What HSE06 adds to the blank is taken from a blank with eight. No cell was tested for whether bonds still join the silica to the hafnia.", "check_against_measurements": "At this dose the method failed its check. With La, Al and Y, mean shifts from the blank were 0.165 V off, where predicting no shift gives 0.166, though the three came out in the measured order. From the stack with no layer, which wasn't the check's zero, they were 0.05 V off. The measured values were interpolated or scaled from other doses, and the other elements and quantities are unchecked at this one. Measured with Ta alone, in other stacks: about +0.1 V from a cap of unknown dose (Sato et al., VLSI Symposium 2008). Measured with Y alone, in other stacks: −0.14 V for 0.1 nm of its oxide, and −0.22 V for 0.7 nm (Zheng et al., IEEE Transactions on Electron Devices, 2022).", "limits": "There is no silicon channel, gate metal or fixed charge, and the layer was put at the interface by hand. The potentials have no explicit long-range electrostatics. PET-MAD's energies favour large dipoles more than r²SCAN's do, so it probably exaggerates differences between layers. The slab's free faces can set its gap. The melt's height is fixed by an assumed volume for each oxide, which the added thickness mostly repeats.", "note": "This is one small glass. Its step scatters from glass to glass by 0.6 to 1.2 V, depending on the layer, so only the mean of many is a prediction. A state's shares are as the DFT code divides it among the atoms, and another division would give other shares.", "zero_of_the_shifts": "The blank only adds HfO₂ to HfO₂, which should shift nothing, yet its vacuum step lies 0.21 ± 0.05 V from that of the stack with no layer, for an unknown cause. So the zero of these shifts is unsure by about that much, and those from the blank were mostly more negative than the measured ones. This layer's mean shift is negative from the blank and positive from the stack with no layer, so the calculation doesn't show which way it moves a threshold.", "threshold_shift_of_all_cells_V": {"mean": -0.13, "standard_error": 0.082, "cells": 127, "mean_from_the_stack_with_no_layer": 0.084}, "r2SCAN": {"vacuum_step_hafnia_less_silica_eV": -0.454, "slab_gap_eV": 3.517, "highest_filled_state_shares": {"O": 0.96, "Si": 0.0, "Hf": 0.04, "Y": 0.0, "Ta": 0.0}, "lowest_empty_state_shares": {"O": 0.34, "Si": 0.01, "Hf": 0.16, "Y": 0.0, "Ta": 0.49}, "threshold_shift_V": -1.384, "largest_force_left_eV_per_angstrom": 0.092, "dopants": {"Ta": {"effective_coordination_number": 4.6, "oxygen_bond_angstrom": 1.914, "share_of_its_oxygens_on_Si": 0.4, "share_of_its_oxygens_on_Hf": 0.8}, "Y": {"effective_coordination_number": 4.62, "oxygen_bond_angstrom": 2.214, "share_of_its_oxygens_on_Si": 0.2, "share_of_its_oxygens_on_Hf": 1.0}}, "Si_O_Si_bridges": 40, "oxygens_on_one_Si": 16, "O_O_bonds": 0}, "structure_from_the_learned_potentials": {"cell_angstrom": [10.5, 10.5, 28.0], "elements": "O Si Si O O Si Si O O Si O O O O O O Si Si O O O O O Si O O O O O Si O O Si Si Si O O O O O Si O Si O O Si O Si O O O O O O Si Si Si O Si O Si O O O O O Si Si Si O O O O O O O Hf O O Hf Hf O Hf O Hf O O Hf O O O Hf O O Hf O Hf O O Hf O O O O Hf O O O Hf Hf O O O Hf O Hf O Hf O O O Hf O Hf O Hf O O O Hf O O Hf O O Hf O Hf O O O Hf O O Y O O Y O O O O O Ta Ta O", "tags": "011101101001001000001100111100000101100011010011010001100011010011011000122121121211212112122221111211222212211222212111211221121211122122112122111111111111", "positions_angstrom": [[3.617, 1.126, 7.339], [1.324, 1.811, 10.491], [8.156, 0.752, 11.773], [8.128, 0.925, 10.164], [2.63, 7.328, 5.512], [7.041, 6.108, 11.577], [0.81, 4.444, 11.332], [6.095, 4.151, 5.749], [4.34, 6.13, 13.129], [1.507, 3.139, 6.135], [9.418, 0.23, 5.966], [4.612, 8.607, 10.977], [2.141, 4.634, 5.896], [0.182, 6.115, 5.958], [5.988, 2.99, 10.196], [10.441, 2.784, 5.803], [6.279, 2.517, 5.94], [1.749, 6.162, 6.288], [7.219, 9.412, 6.818], [8.988, 1.961, 7.889], [0.849, 5.127, 14.558], [7.113, 1.86, 12.313], [2.459, 2.173, 5.238], [8.832, 9.543, 6.919], [7.21, 4.553, 11.971], [1.731, 4.56, 17.12], [6.779, 7.129, 12.864], [1.867, 9.514, 12.26], [9.32, 8.074, 6.522], [2.61, 7.685, 8.608], [4.846, 8.746, 6.279], [6.202, 2.205, 7.538], [6.778, 5.261, 6.74], [5.414, 7.074, 13.896], [9.443, 6.507, 6.894], [0.258, 0.867, 9.788], [5.115, 2.329, 15.623], [1.699, 2.822, 7.73], [9.465, 6.393, 8.526], [7.808, 2.2, 5.488], [1.327, 8.194, 11.452], [5.825, 6.28, 10.56], [3.26, 8.761, 6.056], [2.069, 8.219, 10.009], [5.09, 1.649, 5.223], [9.194, 1.832, 6.264], [2.79, 1.605, 9.817], [9.593, 2.318, 16.313], [9.324, 9.931, 8.417], [0.546, 5.783, 10.474], [3.969, 6.852, 8.922], [2.619, 8.9, 7.533], [6.53, 4.688, 8.24], [1.595, 1.698, 12.097], [6.352, 3.169, 11.765], [3.077, 2.262, 8.366], [6.088, 8.315, 7.185], [6.265, 6.781, 6.695], [9.789, 6.732, 10.104], [0.839, 3.31, 10.204], [3.602, 1.123, 5.708], [1.744, 7.024, 12.515], [8.343, 5.433, 6.395], [1.749, 6.509, 7.896], [7.862, 9.726, 12.288], [8.404, 6.522, 10.877], [5.746, 3.326, 8.616], [9.306, 0.882, 9.075], [5.093, 7.534, 9.876], [5.972, 8.356, 8.818], [3.092, 10.142, 5.205], [4.138, 3.494, 8.466], [10.003, 4.221, 12.245], [0.235, 7.903, 20.771], [0.284, 9.654, 22.726], [8.242, 1.422, 16.575], [1.65, 9.652, 21.251], [7.617, 9.079, 15.121], [1.411, 6.178, 19.136], [6.899, 2.645, 21.27], [10.196, 7.877, 18.635], [5.487, 0.9, 20.781], [9.49, 4.759, 14.017], [6.262, 10.5, 17.721], [9.49, 4.396, 22.362], [6.188, 4.227, 16.962], [8.342, 9.65, 22.791], [7.915, 9.832, 17.019], [2.206, 4.314, 12.223], [8.01, 4.395, 20.983], [4.059, 6.023, 18.12], [6.898, 6.146, 21.269], [3.085, 9.65, 22.786], [8.344, 6.15, 22.791], [1.649, 2.651, 21.248], [4.233, 2.757, 18.089], [2.374, 6.452, 17.255], [2.24, 1.602, 14.546], [6.713, 5.891, 19.08], [6.902, 9.647, 21.265], [0.423, 1.448, 16.792], [1.476, 9.639, 19.116], [5.528, 2.646, 22.742], [5.483, 4.395, 20.783], [1.648, 6.152, 21.251], [2.765, 7.903, 20.967], [9.378, 9.999, 18.465], [8.013, 7.897, 20.978], [9.489, 7.898, 22.361], [5.214, 4.585, 18.775], [4.843, 8.588, 13.96], [5.484, 7.891, 20.782], [8.343, 2.645, 22.795], [9.491, 0.899, 22.36], [5.529, 6.144, 22.742], [3.899, 9.548, 12.512], [0.233, 4.401, 20.77], [0.418, 0.972, 13.703], [10.264, 8.116, 10.936], [3.428, 4.094, 14.649], [0.286, 2.652, 22.727], [5.739, 4.142, 14.938], [1.197, 2.613, 19.095], [4.232, 4.4, 22.363], [5.528, 9.648, 22.732], [0.338, 4.461, 18.634], [7.714, 4.224, 14.772], [2.767, 0.9, 20.965], [8.378, 7.943, 17.497], [4.232, 7.899, 22.363], [9.473, 5.946, 18.601], [4.234, 0.92, 12.554], [0.454, 0.694, 18.731], [2.763, 4.404, 20.967], [0.285, 6.15, 22.728], [3.27, 2.572, 13.098], [0.238, 0.905, 20.769], [4.233, 0.898, 22.362], [5.169, 3.419, 12.86], [9.506, 3.734, 17.119], [8.015, 0.898, 20.975], [6.044, 1.987, 17.49], [3.086, 2.651, 22.778], [3.086, 6.153, 22.783], [2.821, 2.762, 16.423], [2.876, 6.809, 15.318], [9.163, 6.784, 13.913], [7.772, 5.824, 17.26], [5.885, 6.26, 15.21], [0.877, 7.803, 17.136], [9.612, 1.161, 12.288], [6.727, 2.834, 19.12], [9.935, 2.513, 14.704], [2.489, 5.793, 13.829], [8.604, 8.589, 13.681], [10.097, 9.645, 14.089]]}, "structure_after_r2SCAN": {"cell_angstrom": [10.5, 10.5, 28.0], "elements": "O Si Si O O Si Si O O Si O O O O O O Si Si O O O O O Si O O O O O Si O O Si Si Si O O O O O Si O Si O O Si O Si O O O O O O Si Si Si O Si O Si O O O O O Si Si Si O O O O O O O Hf O O Hf Hf O Hf O Hf O O Hf O O O Hf O O Hf O Hf O O Hf O O O O Hf O O O Hf Hf O O O Hf O Hf O Hf O O O Hf O Hf O Hf O O O Hf O O Hf O O Hf O Hf O O O Hf O O Y O O Y O O O O O Ta Ta O", "tags": "011101101001001000001100111100000101100011010011010001100011010011011000122121121211212112122221111211222212211222212111211221121211122122112122111111111111", "positions_angstrom": [[3.617, 1.126, 7.339], [1.315, 1.793, 10.532], [8.018, 0.807, 11.715], [8.042, 0.96, 10.107], [2.63, 7.328, 5.512], [6.94, 6.142, 11.619], [0.711, 4.382, 11.378], [6.095, 4.151, 5.749], [4.326, 5.959, 13.483], [1.507, 3.139, 6.135], [9.418, 0.23, 5.966], [4.57, 8.641, 10.948], [2.141, 4.634, 5.896], [0.182, 6.115, 5.958], [5.994, 3.03, 10.186], [10.441, 2.784, 5.803], [6.279, 2.517, 5.94], [1.749, 6.162, 6.288], [7.219, 9.412, 6.818], [8.988, 1.961, 7.889], [0.532, 5.197, 14.416], [6.952, 1.878, 12.298], [2.459, 2.173, 5.238], [8.832, 9.543, 6.919], [7.133, 4.584, 12.051], [0.831, 4.661, 16.97], [6.606, 7.163, 12.886], [1.764, 9.527, 12.175], [9.32, 8.074, 6.522], [2.61, 7.685, 8.608], [4.846, 8.746, 6.279], [6.202, 2.205, 7.538], [6.778, 5.261, 6.74], [5.312, 7.157, 14.007], [9.443, 6.507, 6.894], [0.206, 0.878, 9.839], [4.874, 2.38, 15.142], [1.699, 2.822, 7.73], [9.465, 6.393, 8.526], [7.808, 2.2, 5.488], [1.267, 8.178, 11.416], [5.723, 6.278, 10.602], [3.26, 8.761, 6.056], [2.003, 8.197, 9.978], [5.09, 1.649, 5.223], [9.194, 1.832, 6.264], [2.765, 1.578, 9.809], [9.008, 2.3, 16.215], [9.324, 9.931, 8.417], [0.42, 5.744, 10.556], [3.969, 6.852, 8.922], [2.619, 8.9, 7.533], [6.53, 4.688, 8.24], [1.509, 1.682, 12.155], [6.222, 3.214, 11.77], [3.077, 2.262, 8.366], [6.088, 8.315, 7.185], [6.265, 6.781, 6.695], [9.703, 6.708, 10.124], [0.877, 3.302, 10.211], [3.602, 1.123, 5.708], [1.792, 7.045, 12.468], [8.343, 5.433, 6.395], [1.749, 6.509, 7.896], [7.75, 9.758, 12.174], [8.273, 6.544, 10.84], [5.746, 3.326, 8.616], [9.279, 0.884, 9.083], [5.071, 7.554, 9.876], [5.972, 8.356, 8.818], [3.092, 10.142, 5.205], [4.138, 3.494, 8.466], [9.858, 4.085, 12.202], [-0.518, 7.834, 20.687], [-0.469, 9.585, 22.642], [7.663, 1.386, 16.319], [0.897, 9.584, 21.167], [7.439, 9.052, 14.954], [0.732, 6.16, 19.068], [6.146, 2.577, 21.186], [9.51, 7.907, 18.557], [4.734, 0.832, 20.697], [9.164, 4.764, 13.882], [5.598, 10.484, 17.343], [8.738, 4.328, 22.278], [5.617, 4.201, 16.814], [7.59, 9.581, 22.707], [7.315, 9.814, 16.847], [2.066, 4.298, 12.321], [7.257, 4.327, 20.899], [3.284, 5.654, 17.967], [6.146, 6.078, 21.185], [2.332, 9.582, 22.701], [7.592, 6.081, 22.707], [0.897, 2.583, 21.164], [3.632, 2.62, 17.727], [1.671, 6.443, 17.212], [1.915, 1.645, 14.65], [5.981, 5.827, 18.992], [6.149, 9.579, 21.181], [-0.167, 1.399, 16.672], [0.717, 9.545, 19.027], [4.776, 2.577, 22.658], [4.73, 4.327, 20.699], [0.896, 6.084, 21.167], [2.012, 7.834, 20.883], [8.703, 10.074, 18.324], [7.26, 7.829, 20.894], [8.736, 7.83, 22.277], [4.628, 4.419, 18.669], [4.609, 8.598, 13.942], [4.732, 7.823, 20.698], [7.59, 2.577, 22.711], [8.738, 0.83, 22.276], [4.776, 6.076, 22.658], [3.76, 9.56, 12.458], [-0.52, 4.332, 20.686], [0.168, 1.079, 13.733], [10.196, 8.093, 10.934], [3.064, 4.136, 14.769], [-0.467, 2.583, 22.643], [5.351, 4.324, 14.809], [0.57, 2.6, 18.972], [3.479, 4.331, 22.279], [4.775, 9.58, 22.648], [-0.411, 4.466, 18.591], [7.381, 4.485, 14.773], [2.014, 0.831, 20.881], [7.685, 7.978, 17.497], [3.479, 7.83, 22.279], [8.787, 5.966, 18.554], [4.112, 0.906, 12.637], [-0.196, 0.673, 18.648], [2.01, 4.336, 20.883], [-0.468, 6.081, 22.644], [3.179, 2.517, 13.294], [-0.515, 0.837, 20.685], [3.48, 0.83, 22.278], [4.944, 3.503, 12.712], [8.83, 3.591, 17.175], [7.263, 0.83, 20.891], [5.464, 1.972, 17.139], [2.333, 2.582, 22.694], [2.333, 6.084, 22.698], [1.968, 2.881, 16.491], [2.443, 6.877, 15.365], [9.031, 6.817, 13.645], [7.115, 5.869, 17.168], [5.787, 6.542, 15.404], [0.131, 7.76, 17.014], [9.45, 1.249, 12.256], [5.987, 2.707, 18.941], [9.533, 2.64, 14.671], [2.244, 5.79, 13.893], [8.506, 8.627, 13.554], [9.961, 9.712, 14.018]]}, "run_times": ["melt and quench of 2 cells with the learned potential PET-MAD, 64 runs (156 atoms): 2,221 to 5,518 s each on 4 vCPUs (AMD EPYC, Intel Xeon).", "r²SCAN relaxation, 127 runs (156 atoms): 96 to 543 s each on 16 vCPUs (AMD EPYC, Intel Xeon).", "HSE06 single point, 4 runs (156 atoms): 345 to 803 s each on 16 vCPUs (AMD EPYC, Intel Xeon)."]}